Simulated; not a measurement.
{"formula": "NbCoPd", "space_group": "Cmcm", "property": "Bader charges", "method": {"name": "r²SCAN, with Bader's analysis of the density", "program": "our DFT code", "known_error": "In our tests on over 100 crystals, our DFT code's and VASP's mean charges of an element differed by 0.01 e in the median, and by about 0.3 e at most, in perchlorates, where our DFT code's match a calculation with all the electrons."}, "notes": ["A Bader charge is not an oxidation state: in a salt it's usually smaller, and in an alloy it also counts how the atoms share the space.", "Our own script averages the atoms' charges, and gives any maximum of the density on a bond between two like atoms of a non-metal or metalloid to those atoms.", "Electrons between the atoms, as in an electride, count as an atom's unless the density has a maximum there.", "The remaining notes are on the crystal's structure and ground state.", "r²SCAN puts the magnetic metals Cr, Fe and Co too low in energy beside many of their compounds, so one that has been made can seem unstable, most of all where that element is among its competing phases.", "r²SCAN can give a metal moments that are too large, or that the real one lacks, and can choose the wrong order."], "structure": {"cell": {"a": 3.031, "b": 13.263, "c": 4.305}, "sites": [["Nb", "4c", 0, 0.095, 0.25], ["Co", "4c", 0, 0.4408, 0.25], ["Pd", "4c", 0, 0.7743, 0.25]], "relaxed_in": "r²SCAN", "starting_structure": "a calculated one from the Alexandria database"}, "values": {"mean_charges_e": {"Nb": 1.13, "Co": -0.57, "Pd": -0.56}, "mean_basin_volumes_Å3": {"Nb": 13.6, "Co": 13.3, "Pd": 16.4}}, "ground_state": {"method": "r²SCAN", "program": "our DFT code", "energy_above_hull_meV_per_atom": 26, "magnetic_order": "antiferromagnetic"}, "run_times": {"this_property": ["Our DFT code, r²SCAN single point with Bader charges (6 atoms, 1,080 k-points, spin-polarised): 3.5 min on 4 vCPUs (AMD EPYC)."]}}